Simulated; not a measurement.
{"formula": "Pb2InTaO6", "space_group": "C2/m", "property": "effective masses", "method": {"name": "r²SCAN without spin–orbit coupling or phonons, as the bare bands' conductivity masses, averaged over each edge's carriers at 300 K", "program": "The DFT code and BoltzTraP2 26.3.1", "known_error": "Without spin–orbit coupling, masses in compounds of Tl, Pb, Bi, Po or At can be far off, and in our tests on two lead chalcogenides were about four times the measured ones or more."}, "notes": ["A carrier's mass is the harmonic mean over directions.", "The distance to the next band is the least at one k-point, among the states within 0.1 eV of the edge.", "Spin–orbit coupling on its heavy atoms can change the masses markedly.", "Coordinates of k are in the reciprocal axes of the conventional cell.", "The remaining notes are on the crystal's structure and ground state.", "The gap in r²SCAN is typically 20 to 30% too narrow, by our tests.", "With spin–orbit coupling a gap in r²SCAN is usually too narrow, so it needn't be nearer the real one than the gap without."], "values": {"electron_mass_mₑ": 0.34, "electron_masses_by_direction_mₑ": {"normal to the bc plane": 0.23, "along b": 0.38, "along c": 0.52}, "electron_density_of_states_mass_mₑ": 0.35, "effective_density_of_conduction_states_at_300_K_per_cm3": 5.2e+18, "conduction_bottom_at": "zone-boundary point k = (1, 0, 0)", "distance_to_the_next_conduction_band_eV": 1.3, "hole_mass_mₑ": 1.4, "hole_masses_by_direction_mₑ": {"along b": 0.92, "at 3° from the normal to the bc plane": 1.3, "at 3° from c": 2.8}, "hole_density_of_states_mass_mₑ": 2.3, "effective_density_of_valence_states_at_300_K_per_cm3": 8.7e+19, "valence_top_at": "zone-boundary point k = (0.5, 0.5, −0.5)", "distance_to_the_next_valence_band_eV": 0.56}, "structure": {"cell": {"a": 9.931, "b": 5.778, "c": 5.846, "beta": 125.37}, "sites": [["Pb", "4i", 0.2479, 0, 0.7306], ["In", "2a", 0, 0, 0], ["Ta", "2d", 0, 0.5, 0.5], ["O", "4i", 0.2618, 0, 0.1909], ["O", "8j", 0.0435, 0.2573, 0.3063]], "relaxed_in": "r²SCAN", "starting_structure": "a calculated one, made by putting other elements into a structure from the Materials Project or the Crystallography Open Database and relaxing it with the learned potential PET-OMat"}, "ground_state": {"method": "r²SCAN", "program": "dft", "energy_above_hull_meV_per_atom": 38, "magnetic_order": "none"}, "run_times": {"this_property": ["r²SCAN single point with band energies (10 atoms, 4×4×4 k-mesh, bands at 100 k-points): 19 s on 4 vCPUs (Intel Xeon).", "r²SCAN single point with band energies, 4 runs (10 atoms, 4×4×4 k-mesh): from 7 s (bands at 285 k-points) to 14 s (bands at 320 k-points) on 16 vCPUs (Intel Xeon), summing to 37 s.", "BoltzTraP2, band interpolation and Boltzmann transport (10 atoms, 3 bands, 613 irreducible k-points): 8 s on 4 vCPUs (Intel Xeon).", "Together these used 12 vCPU-minutes."]}}